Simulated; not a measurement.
{"material": "amorphous Ti₀.₉Zr₀.₁O₂ on 4H-SiC", "family": "amorphous insulators on GaN and silicon carbide", "design": {"channel": "4H-SiC", "host": "Ti", "guest": "Zr", "share": 0.1, "nitrogen": 0}, "what": "one periodic stack of amorphous Ti₀.₉Zr₀.₁O₂ and 4H-SiC(0001), with two interfaces", "formula": "Ti29Zr3C120H24O76Si120", "method": "Quenched from the melt with the learned potential PET-MAD, and partly relaxed in r²SCAN with the channel's inner planes held. The barriers use this stack's line-up, HSE06 edges for the channel, and dielectric-dependent PBE0 edges for the vibrating glass. The channel is two mirrored halves, whose backs are capped with hydrogen and face each other across a gap.", "check_against_measurements": {"summary": "Barriers for holes were compared with 18 photoemission values from three groups, mostly of simple oxides on GaN. A change of insulator within one group's values was 0.63 eV off, against 1.03 eV for predicting no change, but among the metal oxides alone it was hardly better than predicting no change. Barriers for electrons failed the same check (1.6 eV off, no better than no change), and oxynitrides, the interface's own dipole and the other properties are unchecked.", "properties": {"barrier for holes": {"bar": "missed, with an error in a change of 0.63 eV, where 0.5 was allowed and predicting no change gives 1.03", "least_change_taken_as_resolved": "0.65 eV"}}, "failed": {"barrier for electrons": "an error in a change of 1.63 eV, against a bar of 0.50 and 1.60 for predicting no change"}}, "caveats": ["The hybrid's gaps of these glasses can miss those of real films by about 2 eV either way. Silica's is 9.9 eV against a measured 8.9 (Afanas'ev and Stesmans, 2000), and MgO's barriers on GaN are 2.3 eV for holes and 0.1 for electrons, against a measured 1.2 and 2.8 (Supardan and colleagues, 2019)."], "caution": "Some of these results are doubtful; see the notes after them.", "quench_ps": 13.8, "barriers_ev": {"electrons": -0.191, "holes": 1.889}, "r2scan_gap_at_one_k_point_ev": 1.88, "largest_force_left_ev_angstrom": 0.073, "structure_from_learned_potential": {"lattice_angstrom": [[9.228, 5.328, 0.0], [-9.228, 5.328, 0.0], [0.0, 0.0, 43.199]], "sites_fractional": [["Si", 0.9992, 0.5054, 0.6344], ["Si", 0.1619, 0.8352, 0.6339], ["Si", 0.9978, 0.0049, 0.6336], ["Si", 0.1635, 0.336, 0.6333], ["Si", 0.3279, 0.6631, 0.6356], ["Si", 0.3285, 0.1649, 0.6348], ["Si", 0.4988, 0.5018, 0.6346], ["Si", 0.6707, 0.8402, 0.6356], ["Si", 0.4946, 0.0019, 0.6339], ["Si", 0.6655, 0.3404, 0.6351], ["Si", 0.8331, 0.6714, 0.6327], ["Si", 0.8276, 0.1733, 0.6361], ["C", 0.1653, 0.6698, 0.62], ["C", 0.3289, 1.0, 0.6195], ["C", 0.1654, 0.1695, 0.6196], ["C", 0.3323, 0.5009, 0.6196], ["C", 0.4981, 0.8337, 0.6218], ["C", 0.4966, 0.3333, 0.6205], ["C", 0.6652, 0.6704, 0.6201], ["C", 0.8324, 0.0079, 0.6201], ["C", 0.6622, 0.1701, 0.6203], ["C", 0.8327, 0.5034, 0.6193], ["C", 0.9986, 0.8382, 0.619], ["C", 0.9961, 0.3365, 0.6203], ["Si", 0.1664, 0.6671, 0.5762], ["Si", 0.3326, 1.0, 0.576], ["Si", 0.1666, 0.1672, 0.576], ["Si", 0.3334, 0.5002, 0.5762], ["Si", 0.4996, 0.833, 0.577], ["Si", 0.4993, 0.3331, 0.5765], ["Si", 0.6662, 0.6675, 0.5763], ["Si", 0.8331, 0.0018, 0.5764], ["Si", 0.6661, 0.1674, 0.5765], ["Si", 0.8332, 0.5002, 0.576], ["Si", 0.9999, 0.8343, 0.5757], ["Si", 0.9988, 0.3335, 0.5764], ["C", 0.1667, 0.5, 0.5616], ["C", 0.3333, 0.8333, 0.5616], ["C", 0.1667, 1.0, 0.5616], ["C", 0.3333, 0.3333, 0.5616], ["C", 0.5, 0.6667, 0.5616], ["C", 0.5, 0.1667, 0.5616], ["C", 0.6667, 0.5, 0.5616], ["C", 0.8333, 0.8333, 0.5616], ["C", 0.6667, 1.0, 0.5616], ["C", 0.8333, 0.3333, 0.5616], ["C", 0.0, 0.6667, 0.5616], ["C", 0.0, 0.1667, 0.5616], ["Si", 0.1667, 0.5, 0.5178], ["Si", 0.3333, 0.8333, 0.5178], ["Si", 0.1667, 1.0, 0.5178], ["Si", 0.3333, 0.3333, 0.5178], ["Si", 0.5, 0.6667, 0.5178], ["Si", 0.5, 0.1667, 0.5178], ["Si", 0.6667, 0.5, 0.5178], ["Si", 0.8333, 0.8333, 0.5178], ["Si", 0.6667, 1.0, 0.5178], ["Si", 0.8333, 0.3333, 0.5178], ["Si", 0.0, 0.6667, 0.5178], ["Si", 0.0, 0.1667, 0.5178], ["C", 0.1667, 0.6667, 0.5032], ["C", 0.3333, 0.0, 0.5032], ["C", 0.1667, 0.1667, 0.5032], ["C", 0.3333, 0.5, 0.5032], ["C", 0.5, 0.8333, 0.5032], ["C", 0.5, 0.3333, 0.5032], ["C", 0.6667, 0.6667, 0.5032], ["C", 0.8333, 0.0, 0.5032], ["C", 0.6667, 0.1667, 0.5032], ["C", 0.8333, 0.5, 0.5032], ["C", 0.0, 0.8333, 0.5032], ["C", 0.0, 0.3333, 0.5032], ["Si", 0.1667, 0.6667, 0.4595], ["Si", 0.3333, 0.0, 0.4595], ["Si", 0.1667, 0.1667, 0.4595], ["Si", 0.3333, 0.5, 0.4595], ["Si", 0.5, 0.8333, 0.4595], ["Si", 0.5, 0.3333, 0.4595], ["Si", 0.6667, 0.6667, 0.4595], ["Si", 0.8333, 0.0, 0.4595], ["Si", 0.6667, 0.1667, 0.4595], ["Si", 0.8333, 0.5, 0.4595], ["Si", 0.0, 0.8333, 0.4595], ["Si", 0.0, 0.3333, 0.4595], ["C", 1.0, 0.5, 0.4451], ["C", 0.1667, 0.8333, 0.4451], ["C", 0.0, 0.0, 0.4451], ["C", 0.1667, 0.3333, 0.4451], ["C", 0.3333, 0.6667, 0.4451], ["C", 0.3333, 0.1667, 0.4451], ["C", 0.5, 0.5, 0.4451], ["C", 0.6667, 0.8333, 0.4451], ["C", 0.5, 1.0, 0.4451], ["C", 0.6667, 0.3333, 0.4451], ["C", 0.8333, 0.6667, 0.4451], ["C", 0.8333, 0.1667, 0.4451], ["Si", 1.0, 0.5, 0.4012], ["Si", 0.1667, 0.8333, 0.4012], ["Si", 0.0, 0.0, 0.4012], ["Si", 0.1667, 0.3333, 0.4012], ["Si", 0.3333, 0.6667, 0.4012], ["Si", 0.3333, 0.1667, 0.4012], ["Si", 0.5, 0.5, 0.4012], ["Si", 0.6667, 0.8333, 0.4012], ["Si", 0.5, 1.0, 0.4012], ["Si", 0.6667, 0.3333, 0.4012], ["Si", 0.8333, 0.6667, 0.4012], ["Si", 0.8333, 0.1667, 0.4012], ["C", 0.1667, 0.6667, 0.3866], ["C", 0.3333, 0.0, 0.3866], ["C", 0.1667, 0.1667, 0.3866], ["C", 0.3333, 0.5, 0.3866], ["C", 0.5, 0.8333, 0.3866], ["C", 0.5, 0.3333, 0.3866], ["C", 0.6667, 0.6667, 0.3866], ["C", 0.8333, 0.0, 0.3866], ["C", 0.6667, 0.1667, 0.3866], ["C", 0.8333, 0.5, 0.3866], ["C", 0.0, 0.8333, 0.3866], ["C", 0.0, 0.3333, 0.3866], ["H", 0.1667, 0.6667, 0.3619], ["H", 0.3333, 0.0, 0.3619], ["H", 0.1667, 0.1667, 0.3619], ["H", 0.3333, 0.5, 0.3619], ["H", 0.5, 0.8333, 0.3619], ["H", 0.5, 0.3333, 0.3619], ["H", 0.6667, 0.6667, 0.3619], ["H", 0.8333, 0.0, 0.3619], ["H", 0.6667, 0.1667, 0.3619], ["H", 0.8333, 0.5, 0.3619], ["H", 0.0, 0.8333, 0.3619], ["H", 0.0, 0.3333, 0.3619], ["Si", 0.9968, 0.4945, 0.9997], ["Si", 0.1707, 0.833, 0.9993], ["Si", 0.0009, 0.9969, 0.0004], ["Si", 0.1585, 0.3289, 0.9988], ["Si", 0.3354, 0.6678, 0.9991], ["Si", 0.3298, 0.1645, 0.9994], ["Si", 0.4999, 0.5027, 0.9981], ["Si", 0.6679, 0.8329, 0.0004], ["Si", 0.5033, 0.0014, 0.9995], ["Si", 0.6659, 0.3363, 0.9995], ["Si", 0.8312, 0.6667, 0.0002], ["Si", 0.8338, 0.1629, 0.0038], ["C", 0.1661, 0.6639, 0.0132], ["C", 0.3355, 0.0003, 0.0143], ["C", 0.1645, 0.1659, 0.0143], ["C", 0.3306, 0.4978, 0.0126], ["C", 0.5012, 0.8336, 0.0146], ["C", 0.4971, 0.3338, 0.0133], ["C", 0.6648, 0.6657, 0.015], ["C", 0.8341, 0.9956, 0.0158], ["C", 0.6667, 0.1685, 0.0145], ["C", 0.8337, 0.501, 0.0142], ["C", 0.0019, 0.8308, 0.0143], ["C", 0.9983, 0.3323, 0.0162], ["Si", 0.1666, 0.6661, 0.0577], ["Si", 0.3338, 0.0001, 0.058], ["Si", 0.1662, 0.1667, 0.058], ["Si", 0.333, 0.4996, 0.0573], ["Si", 0.5, 0.8332, 0.0582], ["Si", 0.4993, 0.3337, 0.0576], ["Si", 0.666, 0.6663, 0.0583], ["Si", 0.8336, 0.9987, 0.0589], ["Si", 0.6661, 0.1672, 0.0583], ["Si", 0.8335, 0.5002, 0.0581], ["Si", 0.0006, 0.8328, 0.0581], ["Si", 0.0002, 0.3337, 0.0589], ["C", 0.1667, 0.5, 0.0727], ["C", 0.3333, 0.8333, 0.0727], ["C", 0.1667, 1.0, 0.0727], ["C", 0.3333, 0.3333, 0.0727], ["C", 0.5, 0.6667, 0.0727], ["C", 0.5, 0.1667, 0.0727], ["C", 0.6667, 0.5, 0.0727], ["C", 0.8333, 0.8333, 0.0727], ["C", 0.6667, 1.0, 0.0727], ["C", 0.8333, 0.3333, 0.0727], ["C", 0.0, 0.6667, 0.0727], ["C", 0.0, 0.1667, 0.0727], ["Si", 0.1667, 0.5, 0.1166], ["Si", 0.3333, 0.8333, 0.1166], ["Si", 0.1667, 1.0, 0.1166], ["Si", 0.3333, 0.3333, 0.1166], ["Si", 0.5, 0.6667, 0.1166], ["Si", 0.5, 0.1667, 0.1166], ["Si", 0.6667, 0.5, 0.1166], ["Si", 0.8333, 0.8333, 0.1166], ["Si", 0.6667, 1.0, 0.1166], ["Si", 0.8333, 0.3333, 0.1166], ["Si", 0.0, 0.6667, 0.1166], ["Si", 0.0, 0.1667, 0.1166], ["C", 0.1667, 0.6667, 0.1312], ["C", 0.3333, 0.0, 0.1312], ["C", 0.1667, 0.1667, 0.1312], ["C", 0.3333, 0.5, 0.1312], ["C", 0.5, 0.8333, 0.1312], ["C", 0.5, 0.3333, 0.1312], ["C", 0.6667, 0.6667, 0.1312], ["C", 0.8333, 0.0, 0.1312], ["C", 0.6667, 0.1667, 0.1312], ["C", 0.8333, 0.5, 0.1312], ["C", 0.0, 0.8333, 0.1312], ["C", 0.0, 0.3333, 0.1312], ["Si", 0.1667, 0.6667, 0.1749], ["Si", 0.3333, 0.0, 0.1749], ["Si", 0.1667, 0.1667, 0.1749], ["Si", 0.3333, 0.5, 0.1749], ["Si", 0.5, 0.8333, 0.1749], ["Si", 0.5, 0.3333, 0.1749], ["Si", 0.6667, 0.6667, 0.1749], ["Si", 0.8333, 0.0, 0.1749], ["Si", 0.6667, 0.1667, 0.1749], ["Si", 0.8333, 0.5, 0.1749], ["Si", 0.0, 0.8333, 0.1749], ["Si", 0.0, 0.3333, 0.1749], ["C", 1.0, 0.5, 0.1893], ["C", 0.1667, 0.8333, 0.1893], ["C", 0.0, 0.0, 0.1893], ["C", 0.1667, 0.3333, 0.1893], ["C", 0.3333, 0.6667, 0.1893], ["C", 0.3333, 0.1667, 0.1893], ["C", 0.5, 0.5, 0.1893], ["C", 0.6667, 0.8333, 0.1893], ["C", 0.5, 1.0, 0.1893], ["C", 0.6667, 0.3333, 0.1893], ["C", 0.8333, 0.6667, 0.1893], ["C", 0.8333, 0.1667, 0.1893], ["Si", 1.0, 0.5, 0.2331], ["Si", 0.1667, 0.8333, 0.2331], ["Si", 0.0, 0.0, 0.2331], ["Si", 0.1667, 0.3333, 0.2331], ["Si", 0.3333, 0.6667, 0.2331], ["Si", 0.3333, 0.1667, 0.2331], ["Si", 0.5, 0.5, 0.2331], ["Si", 0.6667, 0.8333, 0.2331], ["Si", 0.5, 1.0, 0.2331], ["Si", 0.6667, 0.3333, 0.2331], ["Si", 0.8333, 0.6667, 0.2331], ["Si", 0.8333, 0.1667, 0.2331], ["C", 0.1667, 0.6667, 0.2477], ["C", 0.3333, 0.0, 0.2477], ["C", 0.1667, 0.1667, 0.2477], ["C", 0.3333, 0.5, 0.2477], ["C", 0.5, 0.8333, 0.2477], ["C", 0.5, 0.3333, 0.2477], ["C", 0.6667, 0.6667, 0.2477], ["C", 0.8333, 0.0, 0.2477], ["C", 0.6667, 0.1667, 0.2477], ["C", 0.8333, 0.5, 0.2477], ["C", 0.0, 0.8333, 0.2477], ["C", 0.0, 0.3333, 0.2477], ["H", 0.1667, 0.6667, 0.2725], ["H", 0.3333, 0.0, 0.2725], ["H", 0.1667, 0.1667, 0.2725], ["H", 0.3333, 0.5, 0.2725], ["H", 0.5, 0.8333, 0.2725], ["H", 0.5, 0.3333, 0.2725], ["H", 0.6667, 0.6667, 0.2725], ["H", 0.8333, 0.0, 0.2725], ["H", 0.6667, 0.1667, 0.2725], ["H", 0.8333, 0.5, 0.2725], ["H", 0.0, 0.8333, 0.2725], ["H", 0.0, 0.3333, 0.2725], ["O", 0.8261, 0.4001, 0.8009], ["O", 0.4389, 0.2323, 0.7958], ["O", 0.108, 0.8269, 0.8598], ["Ti", 0.8406, 0.3679, 0.7008], ["Ti", 0.9728, 0.6524, 0.8828], ["Ti", 0.6167, 0.4887, 0.7043], ["O", 0.4794, 0.3495, 0.729], ["O", 0.6954, 0.2319, 0.7237], ["Ti", 0.6812, 0.4894, 0.933], ["Ti", 0.7191, 0.4866, 0.82], ["Zr", 0.1751, 0.1943, 0.7039], ["O", 0.828, 0.5333, 0.7188], ["O", 0.3514, 0.6855, 0.9609], ["O", 0.1732, 0.9642, 0.7938], ["O", 0.2439, 0.3855, 0.7248], ["O", 0.3647, 0.5604, 0.9047], ["O", 0.8149, 0.6698, 0.9625], ["O", 0.6486, 0.6392, 0.7282], ["O", 0.5178, 0.8532, 0.9166], ["Ti", 0.444, 0.3751, 0.7699], ["Ti", 0.7222, 0.9855, 0.7701], ["O", 0.6503, 0.4831, 0.7791], ["O", 0.9999, 0.5098, 0.6728], ["Ti", 0.1863, 0.5202, 0.8832], ["Ti", 0.3374, 0.8303, 0.9333], ["Ti", 0.2948, 0.9729, 0.7045], ["O", 0.8076, 0.1879, 0.6742], ["O", 0.6778, 0.8406, 0.9623], ["O", 0.3064, 0.6512, 0.7311], ["O", 0.8389, 0.1491, 0.9663], ["O", 0.0655, 0.3374, 0.9012], ["O", 0.6771, 0.6846, 0.9108], ["Ti", 0.2853, 0.9455, 0.8699], ["Ti", 0.6916, 0.0265, 0.9341], ["Ti", 0.7273, 0.7371, 0.8511], ["O", 0.1566, 0.3351, 0.6711], ["O", 0.2195, 0.7052, 0.9039], ["O", 0.6923, 0.9591, 0.7263], ["Ti", 0.6091, 0.0539, 0.7064], ["Ti", 0.7858, 0.2254, 0.8316], ["O", 0.5169, 0.0003, 0.9617], ["O", 0.0031, 0.9787, 0.9624], ["O", 0.8425, 0.5323, 0.9137], ["O", 0.1506, 0.834, 0.6723], ["O", 0.9705, 0.6813, 0.7766], ["O", 0.1544, 0.7955, 0.7282], ["O", 0.7518, 0.691, 0.812], ["O", 0.8391, 0.9929, 0.9151], ["O", 0.8359, 0.1611, 0.863], ["Ti", 0.2569, 0.1382, 0.8122], ["O", 0.1483, 0.1157, 0.905], ["O", 0.234, 0.0671, 0.7274], ["O", 0.9761, 0.104, 0.7216], ["O", 0.5472, 0.4567, 0.8413], ["O", 0.31, 0.1445, 0.6726], ["O", 0.5412, 0.3657, 0.9047], ["Ti", 0.1578, 0.8092, 0.7732], ["O", 0.6634, 0.0457, 0.8116], ["O", 0.9844, 0.4668, 0.9617], ["O", 0.0251, 0.53, 0.8678], ["O", 0.3055, 0.1488, 0.962], ["Zr", 0.7916, 0.6993, 0.7643], ["O", 0.5121, 0.525, 0.96], ["O", 0.4104, 0.909, 0.8499], ["Ti", 0.1741, 0.0171, 0.9343], ["O", 0.7008, 0.863, 0.6727], ["O", 0.3039, 0.6335, 0.6725], ["O", 0.68, 0.3661, 0.6729], ["Ti", 0.502, 0.6657, 0.9302], ["O", 0.6658, 0.357, 0.9623], ["O", 0.0005, 0.4213, 0.7278], ["O", 0.6729, 0.3072, 0.8483], ["O", 0.9752, 0.2922, 0.8147], ["O", 0.8462, 0.6807, 0.6703], ["Ti", 0.5149, 0.3078, 0.8658], ["O", 0.9215, 0.8223, 0.7227], ["O", 0.5347, 0.8185, 0.7794], ["O", 0.8744, 0.9101, 0.8574], ["O", 0.9927, 0.8285, 0.9142], ["O", 0.7711, 0.2012, 0.9188], ["O", 0.3447, 0.1326, 0.8536], ["O", 0.1515, 0.4817, 0.7816], ["Ti", 0.978, 0.7083, 0.702], ["O", 0.48, 0.0065, 0.6719], ["O", 0.5086, 0.4998, 0.6722], ["O", 0.1226, 0.3159, 0.9618], ["Ti", 0.9475, 0.3724, 0.7738], ["O", 0.1376, 0.1946, 0.8398], ["Zr", 0.9903, 0.11, 0.8765], ["Ti", 0.5033, 0.8627, 0.8213], ["Ti", 0.8464, 0.8314, 0.9333], ["O", 0.4445, 0.9893, 0.7285], ["O", 0.2333, 0.2656, 0.7858], ["Ti", 0.9662, 0.3122, 0.9396], ["O", 0.8191, 0.6112, 0.8569], ["O", 0.193, 0.8423, 0.9615], ["O", 0.3189, 0.9846, 0.9123], ["O", 0.2482, 0.4957, 0.8457], ["O", 0.0002, 0.0132, 0.6717], ["O", 0.8442, 0.1855, 0.7661], ["O", 0.5735, 0.7718, 0.8436], ["Ti", 0.8497, 0.9376, 0.7043], ["Ti", 0.3458, 0.6438, 0.7701], ["O", 0.4204, 0.5298, 0.7823], ["Ti", 0.1704, 0.3644, 0.8142], ["Ti", 0.193, 0.5002, 0.7045], ["O", 0.287, 0.7658, 0.7929], ["O", 0.8274, 0.9044, 0.7732]]}, "structure_after_r2scan": {"lattice_angstrom": [[9.228, 5.328, 0.0], [-9.228, 5.328, 0.0], [0.0, 0.0, 43.199]], "sites_fractional": [["Si", 0.9978, 0.5062, 0.6337], ["Si", 0.1627, 0.8345, 0.6318], ["Si", 0.9963, 0.0006, 0.6333], ["Si", 0.1636, 0.3336, 0.6344], ["Si", 0.3254, 0.6598, 0.6359], ["Si", 0.3279, 0.1632, 0.635], ["Si", 0.4996, 0.5024, 0.6344], ["Si", 0.6681, 0.8391, 0.6352], ["Si", 0.4955, 0.001, 0.6334], ["Si", 0.6659, 0.3397, 0.6353], ["Si", 0.8319, 0.6705, 0.6331], ["Si", 0.8286, 0.1728, 0.6357], ["C", 0.1653, 0.6684, 0.6193], ["C", 0.3306, 0.0006, 0.619], ["C", 0.1644, 0.1674, 0.62], ["C", 0.3317, 0.4988, 0.62], ["C", 0.4961, 0.8317, 0.6217], ["C", 0.4964, 0.3327, 0.621], ["C", 0.6651, 0.6705, 0.62], ["C", 0.8319, 0.0064, 0.6202], ["C", 0.6629, 0.1698, 0.6204], ["C", 0.8309, 0.5028, 0.6191], ["C", 0.997, 0.8353, 0.6184], ["C", 0.9976, 0.3369, 0.6208], ["Si", 0.1666, 0.6666, 0.5759], ["Si", 0.333, 0.0003, 0.5757], ["Si", 0.1665, 0.1669, 0.5762], ["Si", 0.3332, 0.4997, 0.5764], ["Si", 0.4991, 0.8323, 0.5769], ["Si", 0.4992, 0.3327, 0.5767], ["Si", 0.6663, 0.6675, 0.5762], ["Si", 0.8331, 0.0016, 0.5764], ["Si", 0.6662, 0.1675, 0.5764], ["Si", 0.8328, 0.5003, 0.5759], ["Si", 0.9992, 0.8334, 0.5754], ["Si", 0.9993, 0.3336, 0.5765], ["C", 0.1667, 0.5, 0.5616], ["C", 0.3333, 0.8333, 0.5616], ["C", 0.1667, 1.0, 0.5616], ["C", 0.3333, 0.3333, 0.5616], ["C", 0.5, 0.6667, 0.5616], ["C", 0.5, 0.1667, 0.5616], ["C", 0.6667, 0.5, 0.5616], ["C", 0.8333, 0.8333, 0.5616], ["C", 0.6667, 1.0, 0.5616], ["C", 0.8333, 0.3333, 0.5616], ["C", 0.0, 0.6667, 0.5616], ["C", 0.0, 0.1667, 0.5616], ["Si", 0.1667, 0.5, 0.5178], ["Si", 0.3333, 0.8333, 0.5178], ["Si", 0.1667, 1.0, 0.5178], ["Si", 0.3333, 0.3333, 0.5178], ["Si", 0.5, 0.6667, 0.5178], ["Si", 0.5, 0.1667, 0.5178], ["Si", 0.6667, 0.5, 0.5178], ["Si", 0.8333, 0.8333, 0.5178], ["Si", 0.6667, 1.0, 0.5178], ["Si", 0.8333, 0.3333, 0.5178], ["Si", 0.0, 0.6667, 0.5178], ["Si", 0.0, 0.1667, 0.5178], ["C", 0.1667, 0.6667, 0.5032], ["C", 0.3333, 0.0, 0.5032], ["C", 0.1667, 0.1667, 0.5032], ["C", 0.3333, 0.5, 0.5032], ["C", 0.5, 0.8333, 0.5032], ["C", 0.5, 0.3333, 0.5032], ["C", 0.6667, 0.6667, 0.5032], ["C", 0.8333, 0.0, 0.5032], ["C", 0.6667, 0.1667, 0.5032], ["C", 0.8333, 0.5, 0.5032], ["C", 0.0, 0.8333, 0.5032], ["C", 0.0, 0.3333, 0.5032], ["Si", 0.1667, 0.6667, 0.4595], ["Si", 0.3333, 0.0, 0.4595], ["Si", 0.1667, 0.1667, 0.4595], ["Si", 0.3333, 0.5, 0.4595], ["Si", 0.5, 0.8333, 0.4595], ["Si", 0.5, 0.3333, 0.4595], ["Si", 0.6667, 0.6667, 0.4595], ["Si", 0.8333, 0.0, 0.4595], ["Si", 0.6667, 0.1667, 0.4595], ["Si", 0.8333, 0.5, 0.4595], ["Si", 0.0, 0.8333, 0.4595], ["Si", 0.0, 0.3333, 0.4595], ["C", 1.0, 0.5, 0.4451], ["C", 0.1667, 0.8333, 0.4451], ["C", 0.0, 0.0, 0.4451], ["C", 0.1667, 0.3333, 0.4451], ["C", 0.3333, 0.6667, 0.4451], ["C", 0.3333, 0.1667, 0.4451], ["C", 0.5, 0.5, 0.4451], ["C", 0.6667, 0.8333, 0.4451], ["C", 0.5, 1.0, 0.4451], ["C", 0.6667, 0.3333, 0.4451], ["C", 0.8333, 0.6667, 0.4451], ["C", 0.8333, 0.1667, 0.4451], ["Si", 1.0, 0.5, 0.4012], ["Si", 0.1667, 0.8333, 0.4012], ["Si", 0.0, 0.0, 0.4012], ["Si", 0.1667, 0.3333, 0.4012], ["Si", 0.3333, 0.6667, 0.4012], ["Si", 0.3333, 0.1667, 0.4012], ["Si", 0.5, 0.5, 0.4012], ["Si", 0.6667, 0.8333, 0.4012], ["Si", 0.5, 1.0, 0.4012], ["Si", 0.6667, 0.3333, 0.4012], ["Si", 0.8333, 0.6667, 0.4012], ["Si", 0.8333, 0.1667, 0.4012], ["C", 0.1667, 0.6667, 0.3866], ["C", 0.3333, 0.0, 0.3866], ["C", 0.1667, 0.1667, 0.3866], ["C", 0.3333, 0.5, 0.3866], ["C", 0.5, 0.8333, 0.3866], ["C", 0.5, 0.3333, 0.3866], ["C", 0.6667, 0.6667, 0.3866], ["C", 0.8333, 0.0, 0.3866], ["C", 0.6667, 0.1667, 0.3866], ["C", 0.8333, 0.5, 0.3866], ["C", 0.0, 0.8333, 0.3866], ["C", 0.0, 0.3333, 0.3866], ["H", 0.1667, 0.6667, 0.3619], ["H", 0.3333, 0.0, 0.3619], ["H", 0.1667, 0.1667, 0.3619], ["H", 0.3333, 0.5, 0.3619], ["H", 0.5, 0.8333, 0.3619], ["H", 0.5, 0.3333, 0.3619], ["H", 0.6667, 0.6667, 0.3619], ["H", 0.8333, 0.0, 0.3619], ["H", 0.6667, 0.1667, 0.3619], ["H", 0.8333, 0.5, 0.3619], ["H", 0.0, 0.8333, 0.3619], ["H", 0.0, 0.3333, 0.3619], ["Si", 0.9997, 0.4935, 0.0], ["Si", 0.1742, 0.8322, 0.9995], ["Si", 0.005, 0.9962, 0.0005], ["Si", 0.1622, 0.3283, 0.9995], ["Si", 0.3386, 0.6665, 0.9995], ["Si", 0.3335, 0.1633, 0.9998], ["Si", 0.5029, 0.5011, 0.9988], ["Si", 0.6712, 0.8323, 0.0006], ["Si", 0.505, 0.9994, 0.9995], ["Si", 0.6691, 0.3357, 0.9995], ["Si", 0.835, 0.6655, 0.0007], ["Si", 0.8367, 0.1624, 0.0033], ["C", 0.1689, 0.663, 0.0132], ["C", 0.3381, 0.9993, 0.0145], ["C", 0.1681, 0.1652, 0.0143], ["C", 0.3335, 0.497, 0.0129], ["C", 0.5038, 0.8327, 0.0146], ["C", 0.5003, 0.3326, 0.0134], ["C", 0.6681, 0.6652, 0.015], ["C", 0.8375, 0.9958, 0.0155], ["C", 0.6692, 0.1673, 0.0139], ["C", 0.8363, 0.4997, 0.0144], ["C", 0.0051, 0.8303, 0.0143], ["C", 0.0007, 0.331, 0.0162], ["Si", 0.1669, 0.6659, 0.0577], ["Si", 0.3342, 0.9998, 0.0581], ["Si", 0.1667, 0.1665, 0.0581], ["Si", 0.3332, 0.4993, 0.0576], ["Si", 0.5005, 0.8331, 0.0582], ["Si", 0.4997, 0.3333, 0.0577], ["Si", 0.6665, 0.6663, 0.0583], ["Si", 0.8341, 0.9987, 0.0588], ["Si", 0.6664, 0.1669, 0.0581], ["Si", 0.8339, 0.4999, 0.0581], ["Si", 0.0011, 0.8327, 0.0581], ["Si", 0.0003, 0.3332, 0.059], ["C", 0.1667, 0.5, 0.0727], ["C", 0.3333, 0.8333, 0.0727], ["C", 0.1667, 1.0, 0.0727], ["C", 0.3333, 0.3333, 0.0727], ["C", 0.5, 0.6667, 0.0727], ["C", 0.5, 0.1667, 0.0727], ["C", 0.6667, 0.5, 0.0727], ["C", 0.8333, 0.8333, 0.0727], ["C", 0.6667, 1.0, 0.0727], ["C", 0.8333, 0.3333, 0.0727], ["C", 0.0, 0.6667, 0.0727], ["C", 0.0, 0.1667, 0.0727], ["Si", 0.1667, 0.5, 0.1166], ["Si", 0.3333, 0.8333, 0.1166], ["Si", 0.1667, 1.0, 0.1166], ["Si", 0.3333, 0.3333, 0.1166], ["Si", 0.5, 0.6667, 0.1166], ["Si", 0.5, 0.1667, 0.1166], ["Si", 0.6667, 0.5, 0.1166], ["Si", 0.8333, 0.8333, 0.1166], ["Si", 0.6667, 1.0, 0.1166], ["Si", 0.8333, 0.3333, 0.1166], ["Si", 0.0, 0.6667, 0.1166], ["Si", 0.0, 0.1667, 0.1166], ["C", 0.1667, 0.6667, 0.1312], ["C", 0.3333, 0.0, 0.1312], ["C", 0.1667, 0.1667, 0.1312], ["C", 0.3333, 0.5, 0.1312], ["C", 0.5, 0.8333, 0.1312], ["C", 0.5, 0.3333, 0.1312], ["C", 0.6667, 0.6667, 0.1312], ["C", 0.8333, 0.0, 0.1312], ["C", 0.6667, 0.1667, 0.1312], ["C", 0.8333, 0.5, 0.1312], ["C", 0.0, 0.8333, 0.1312], ["C", 0.0, 0.3333, 0.1312], ["Si", 0.1667, 0.6667, 0.1749], ["Si", 0.3333, 0.0, 0.1749], ["Si", 0.1667, 0.1667, 0.1749], ["Si", 0.3333, 0.5, 0.1749], ["Si", 0.5, 0.8333, 0.1749], ["Si", 0.5, 0.3333, 0.1749], ["Si", 0.6667, 0.6667, 0.1749], ["Si", 0.8333, 0.0, 0.1749], ["Si", 0.6667, 0.1667, 0.1749], ["Si", 0.8333, 0.5, 0.1749], ["Si", 0.0, 0.8333, 0.1749], ["Si", 0.0, 0.3333, 0.1749], ["C", 1.0, 0.5, 0.1893], ["C", 0.1667, 0.8333, 0.1893], ["C", 0.0, 0.0, 0.1893], ["C", 0.1667, 0.3333, 0.1893], ["C", 0.3333, 0.6667, 0.1893], ["C", 0.3333, 0.1667, 0.1893], ["C", 0.5, 0.5, 0.1893], ["C", 0.6667, 0.8333, 0.1893], ["C", 0.5, 1.0, 0.1893], ["C", 0.6667, 0.3333, 0.1893], ["C", 0.8333, 0.6667, 0.1893], ["C", 0.8333, 0.1667, 0.1893], ["Si", 1.0, 0.5, 0.2331], ["Si", 0.1667, 0.8333, 0.2331], ["Si", 0.0, 0.0, 0.2331], ["Si", 0.1667, 0.3333, 0.2331], ["Si", 0.3333, 0.6667, 0.2331], ["Si", 0.3333, 0.1667, 0.2331], ["Si", 0.5, 0.5, 0.2331], ["Si", 0.6667, 0.8333, 0.2331], ["Si", 0.5, 1.0, 0.2331], ["Si", 0.6667, 0.3333, 0.2331], ["Si", 0.8333, 0.6667, 0.2331], ["Si", 0.8333, 0.1667, 0.2331], ["C", 0.1667, 0.6667, 0.2477], ["C", 0.3333, 0.0, 0.2477], ["C", 0.1667, 0.1667, 0.2477], ["C", 0.3333, 0.5, 0.2477], ["C", 0.5, 0.8333, 0.2477], ["C", 0.5, 0.3333, 0.2477], ["C", 0.6667, 0.6667, 0.2477], ["C", 0.8333, 0.0, 0.2477], ["C", 0.6667, 0.1667, 0.2477], ["C", 0.8333, 0.5, 0.2477], ["C", 0.0, 0.8333, 0.2477], ["C", 0.0, 0.3333, 0.2477], ["H", 0.1667, 0.6667, 0.2725], ["H", 0.3333, 0.0, 0.2725], ["H", 0.1667, 0.1667, 0.2725], ["H", 0.3333, 0.5, 0.2725], ["H", 0.5, 0.8333, 0.2725], ["H", 0.5, 0.3333, 0.2725], ["H", 0.6667, 0.6667, 0.2725], ["H", 0.8333, 0.0, 0.2725], ["H", 0.6667, 0.1667, 0.2725], ["H", 0.8333, 0.5, 0.2725], ["H", 0.0, 0.8333, 0.2725], ["H", 0.0, 0.3333, 0.2725], ["O", 0.8565, 0.4166, 0.7994], ["O", 0.4621, 0.2374, 0.7926], ["O", 0.135, 0.8167, 0.8596], ["Ti", 0.8441, 0.3654, 0.7006], ["Ti", 0.0058, 0.645, 0.8851], ["Ti", 0.6413, 0.5119, 0.7016], ["O", 0.5142, 0.3866, 0.7297], ["O", 0.7095, 0.2248, 0.7245], ["Ti", 0.7016, 0.4933, 0.9326], ["Ti", 0.7482, 0.4986, 0.8203], ["Zr", 0.1566, 0.1621, 0.7045], ["O", 0.8347, 0.5301, 0.7189], ["O", 0.3573, 0.6828, 0.9612], ["O", 0.1874, 0.9778, 0.7947], ["O", 0.24, 0.3541, 0.7258], ["O", 0.3807, 0.5601, 0.9055], ["O", 0.826, 0.6682, 0.9628], ["O", 0.6927, 0.6844, 0.7235], ["O", 0.5262, 0.8515, 0.9164], ["Ti", 0.4648, 0.386, 0.7706], ["Ti", 0.7535, 0.9986, 0.7698], ["O", 0.6698, 0.5024, 0.7797], ["O", 0.991, 0.5188, 0.6719], ["Ti", 0.2098, 0.5268, 0.8839], ["Ti", 0.3544, 0.8313, 0.9347], ["Ti", 0.3084, 0.9675, 0.7009], ["O", 0.8117, 0.1903, 0.6739], ["O", 0.683, 0.839, 0.9622], ["O", 0.3549, 0.6371, 0.7308], ["O", 0.8456, 0.1504, 0.9656], ["O", 0.0898, 0.3445, 0.9023], ["O", 0.6901, 0.6759, 0.9144], ["Ti", 0.3128, 0.9379, 0.8679], ["Ti", 0.7077, 0.0238, 0.9326], ["Ti", 0.8158, 0.7753, 0.8497], ["O", 0.1577, 0.3251, 0.6725], ["O", 0.2169, 0.6922, 0.9048], ["O", 0.6887, 0.9472, 0.7285], ["Ti", 0.6212, 0.0478, 0.706], ["Ti", 0.8386, 0.2512, 0.833], ["O", 0.5145, 0.9923, 0.9614], ["O", 0.0126, 0.9784, 0.9624], ["O", 0.866, 0.5312, 0.9148], ["O", 0.1541, 0.8352, 0.6697], ["O", 0.0071, 0.7004, 0.7706], ["O", 0.1803, 0.7797, 0.721], ["O", 0.8136, 0.7057, 0.8113], ["O", 0.8483, 0.986, 0.9139], ["O", 0.877, 0.1732, 0.8634], ["Ti", 0.2835, 0.1492, 0.8118], ["O", 0.1747, 0.1216, 0.9064], ["O", 0.2342, 0.0425, 0.7284], ["O", 0.9575, 0.0647, 0.7215], ["O", 0.5704, 0.4476, 0.8386], ["O", 0.3085, 0.1376, 0.6731], ["O", 0.5668, 0.3694, 0.9029], ["Ti", 0.1848, 0.8496, 0.7642], ["O", 0.7178, 0.0685, 0.8132], ["O", 0.9912, 0.4655, 0.962], ["O", 0.0313, 0.5119, 0.8669], ["O", 0.3148, 0.1451, 0.9623], ["Zr", 0.825, 0.7061, 0.7625], ["O", 0.5148, 0.5212, 0.9607], ["O", 0.4359, 0.888, 0.8492], ["Ti", 0.1893, 0.0111, 0.9347], ["O", 0.6909, 0.8633, 0.6728], ["O", 0.2948, 0.6241, 0.6726], ["O", 0.6816, 0.3651, 0.6734], ["Ti", 0.5175, 0.662, 0.9319], ["O", 0.6733, 0.3573, 0.9621], ["O", 0.0211, 0.4278, 0.7258], ["O", 0.7086, 0.3154, 0.8485], ["O", 0.018, 0.3127, 0.8129], ["O", 0.838, 0.6791, 0.6712], ["Ti", 0.5445, 0.3052, 0.8647], ["O", 0.9577, 0.82, 0.7211], ["O", 0.56, 0.8281, 0.7867], ["O", 0.9625, 0.9514, 0.8534], ["O", 0.0072, 0.8302, 0.914], ["O", 0.7838, 0.1976, 0.9171], ["O", 0.3761, 0.1265, 0.8521], ["O", 0.1794, 0.5069, 0.7807], ["Ti", 0.9996, 0.6978, 0.6996], ["O", 0.4845, 0.0049, 0.6715], ["O", 0.5148, 0.5067, 0.6722], ["O", 0.1295, 0.3154, 0.9622], ["Ti", 0.9775, 0.385, 0.7734], ["O", 0.1954, 0.2355, 0.841], ["Zr", 0.0454, 0.1416, 0.8756], ["Ti", 0.5792, 0.8862, 0.8277], ["Ti", 0.8625, 0.8332, 0.9337], ["O", 0.4542, 0.9885, 0.7271], ["O", 0.2553, 0.2713, 0.7848], ["Ti", 0.9793, 0.3155, 0.9397], ["O", 0.844, 0.6168, 0.8596], ["O", 0.2013, 0.8422, 0.9614], ["O", 0.3305, 0.9753, 0.9108], ["O", 0.278, 0.5234, 0.8455], ["O", 0.9945, 0.9967, 0.6712], ["O", 0.879, 0.1952, 0.7651], ["O", 0.6561, 0.799, 0.8493], ["Ti", 0.833, 0.8931, 0.7033], ["Ti", 0.3706, 0.6661, 0.7705], ["O", 0.4216, 0.5308, 0.7887], ["Ti", 0.2263, 0.4011, 0.812], ["Ti", 0.2119, 0.4878, 0.7062], ["O", 0.2991, 0.7919, 0.7799], ["O", 0.8461, 0.9038, 0.773]]}, "definitions": "The barrier for holes is the channel's valence edge less the insulator's, and that for electrons is the insulator's conduction edge less the channel's. By our own rule, the glass's valence edge passes over one filled level for every 20 anions, which in oxides usually puts it 0.2 to 0.7 eV under the highest, and with nitrogen can put it further. Its conduction edge passes over up to as many empty levels that are spread over fewer than ten atoms.", "notes_on_the_results": {"known_limit": "Against 12 measured cases on GaN and SiC, ten of this method's conduction edges were within about 0.8 eV, as often high as low. MgO's was about 3 eV too low, and that of an oxide of Al and Ti 1.5 eV too high. So a change in the barrier for electrons between insulators was no better than predicting none. "}, "run_times": ["r²SCAN and HSE06 on the channel's crystal (8 atoms): 8 s on 16 vCPUs (Intel Xeon).", "melt, quench and vibrations of the glass with PET-MAD, 6 runs (102 atoms): 1,871 to 3,181 s each on 4 vCPUs (AMD EPYC).", "r²SCAN relaxation of the glass in the DFT code, 6 runs (102 atoms): 281 to 571 s each on 16 vCPUs (AMD EPYC, Intel Xeon).", "levels of the glass in the DFT code, once with HSE06 and twice with dielectric-dependent PBE0, 6 runs (102 atoms): 290 to 470 s each on 16 vCPUs (AMD EPYC, Intel Xeon).", "melt and quench of the insulator on the channel with PET-MAD, 10 runs (276 atoms): 709 to 1,585 s each on 16 vCPUs (AMD EPYC, Intel Xeon).", "r²SCAN relaxation of the stack in the DFT code, 10 runs (372 atoms): 201 to 613 s each on 16 vCPUs (AMD EPYC, Intel Xeon)."]}